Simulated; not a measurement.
{"formula": "AcCuSbH", "space_group": "P3m1", "property": "band gap", "method": {"name": "HSE06, without phonons or spin–orbit coupling, but for the values that name the coupling", "program": "dft", "known_error": "In our tests on 80 compounds of Cu or Ag, HSE06 missed the measured gap by 0.35 eV on average, and was usually too narrow."}, "notes": ["The change that spin–orbit coupling makes to the gap is from HSE06 made self-consistent with it."], "values": {"band_gap_eV": 0.82, "gap_type": "indirect", "valence_top_at": "A", "conduction_bottom_at": "Γ", "least_direct_gap_eV": 1.71, "least_direct_gap_at": "Γ", "band_gap_with_spin_orbit_eV": 0.66, "least_direct_gap_with_spin_orbit_eV": 1.49}, "structure": {"cell": {"a": 4.474, "c": 4.742}, "sites": [["Ac", "1a", 0, 0, 0], ["Cu", "1b", "1/3", "2/3", 0.4158], ["Sb", "1c", "2/3", "1/3", 0.5229], ["H", "1b", "1/3", "2/3", 0.0643]], "relaxed_in": "r²SCAN", "starting_structure": "a calculated one from the Alexandria database"}, "ground_state": {"method": "r²SCAN", "program": "dft", "energy_above_hull_meV_per_atom": 0, "band_gap_eV": 0.52, "band_gap_with_spin_orbit_eV": 0.4, "magnetic_order": "none"}, "run_times": {"this_property": ["HSE06 single point with band energies (4 atoms, 180 k-points, bands at 4 k-points): 17 s on 16 vCPUs (AMD EPYC).", "HSE06 single point, 2 runs (4 atoms): 7 s (4×4×4 k-mesh) and 14 s (180 k-points) on 16 vCPUs (AMD EPYC).", "HSE06+SOC single point (4 atoms, 4×4×4 k-mesh): 1.7 min on 16 vCPUs (AMD EPYC).", "Together these used 37 vCPU-minutes."]}}